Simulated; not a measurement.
{"formula": "Ba8Pd3Cu", "space_group": "R-3m", "property": "electric field gradients and quadrupole couplings", "method": {"name": "r²SCAN+rVV10", "program": "our DFT code", "known_error": "These runs use our DFT code's usual PAW data, as the ground state did."}, "notes": ["The gradients are for atoms at rest. Vzz is the tensor's principal value of largest size. A coupling is the size of eQVzz/h, for the isotope's tabulated quadrupole moment Q (Stone, IAEA, INDC(NDS)-0833, 2021). A site's number counts its element's sites in the structure's order.", "The gradients are those of the magnetic state, whose order, uneven filling of the orbitals or slight distortion can give a site a gradient or an asymmetry that the structure's symmetry forbids. Where it makes a site's atoms differ, the largest is given. An NQR line leaves out the hyperfine field of that order, which would split it.", "The remaining notes are on the crystal's structure and ground state.", "r²SCAN+rVV10 can give a metal moments that are too large, or that the real one lacks, and can choose the wrong order."], "caution": "Some of these results are doubtful; see the notes after them.", "values": {"sites": {"Ba1": {"Vzz_1e21_V_per_m2": 2.86, "asymmetry": 0.0, "isotope": "137Ba", "quadrupole_coupling_size_MHz": 16.3, "highest_NQR_line_MHz": 8.17}, "Ba2": {"Vzz_1e21_V_per_m2": 2.64, "asymmetry": 0.38, "isotope": "137Ba", "quadrupole_coupling_size_MHz": 15.1, "highest_NQR_line_MHz": 7.71}, "Pd": {"Vzz_1e21_V_per_m2": -1.93, "asymmetry": 0.62, "isotope": "105Pd", "quadrupole_coupling_size_MHz": 30.8, "highest_NQR_line_MHz": 8.69}, "Cu": {"Vzz_1e21_V_per_m2": -1.09, "asymmetry": 0.0, "Vzz_axis": "along c", "isotope": "63Cu", "quadrupole_coupling_size_MHz": 5.81, "highest_NQR_line_MHz": 2.91}}}, "structure": {"cell": {"a": 9.217, "c": 21.769}, "sites": [["Ba", "6c", 0, 0, 0.2458], ["Ba", "18h", 0.1636, 0.8364, 0.0879], ["Pd", "9d", 0.5, 0, 0.5], ["Cu", "3b", 0, 0, 0.5]], "relaxed_in": "r²SCAN+rVV10", "starting_structure": "a calculated one from the Alexandria database"}, "ground_state": {"method": "r²SCAN+rVV10", "program": "our DFT code", "energy_above_hull_meV_per_atom": 27, "magnetic_order": "ferromagnetic", "kind_of_order_is_decided_in_this_method": false}, "notes_on_the_results": {"notes": ["At Cu, a coarser mesh of k-points changes the gradient by 6%.", "The gradient at Pd is what is left of large parts that cancel. In our repeats of gradients over 0.3 × 10²¹ V/m² that passed our other checks, our DFT code's and VASP's sizes differed by over a quarter at 3 of 36 sites of Pd.", "At Ba1, Ba2 and Pd, a coarser mesh of k-points may change the gradient by up to a quarter, or by 0.04 × 10²¹ V/m² where it is small.", "The remaining notes are on the crystal's structure and ground state.", "The magnetic order is undecided, since no order with opposed spins was tried."]}, "run_times": {"this_property": ["Our DFT code, r²SCAN+rVV10 single point with electric field gradients (12 atoms, 7×7×7 k-mesh, spin-polarised): 58 s on 16 vCPUs (Intel Xeon).", "Our DFT code, r²SCAN+rVV10 single point with electric field gradients on a coarser k-mesh as a check (12 atoms, 6×6×6 k-mesh, spin-polarised): 5.6 min on 4 vCPUs (Intel Xeon).", "Together these used 38 vCPU-minutes."]}}